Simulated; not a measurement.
{"formula": "BaZnAsF", "space_group": "P4/nmm", "property": "point defect", "of": {"defect": "Zn vacancy"}, "method": {"name": "r²SCAN supercell at one k-point, searched from several starting structures in PBEsol, corrected for its size, and set against HSE06's band edges", "program": "VASP 6.6.1, with our DFT code for the band edges and the permittivity, and pydefect 0.10.1 for the correction"}, "notes": ["Charges from +2 to −2 were calculated, in a supercell of 48 atoms whose images lie 9.5 Å apart. There, at one mean-value k-point, away from Γ, VASP relaxed 20 defect structures with PBEsol, and then, with r²SCAN, the best at each charge that the defect held. A relaxation stops, often at its first step in the second functional, once it is predicted to gain under 4 meV more in the first or 8 meV in the second, and that gain is counted. One that runs out of steps may have up to 50 meV left. The size correction (after Kumagai and Oba) uses a static permittivity of 13.5 to 17.8 by axis.", "At a charge of 0 or above, the vacancy's holes can bond the anions around it in many ways. So further starting structures brought those anions together, or moved one towards the empty site. The most promising new structures, if any, were also relaxed in r²SCAN, and count where it finds them clearly lower. A still lower one isn't ruled out.", "F₂ is taken as no richer than at 1000 K and 1 bar, and all else is at 0 K.", "Only the nearest neighbours are listed, so longer bonds may be left out."], "values": {"host_band_gap_eV": 1.01, "stable_charges": [0, -1, -2], "transition_levels": [{"charges": "0/-1", "above_valence_band_eV": 0.07, "below_conduction_band_eV": 0.94}, {"charges": "-1/-2", "above_valence_band_eV": 0.15, "below_conduction_band_eV": 0.86, "kind": "shallow acceptor"}], "formation_energy_with_fermi_level_at_valence_band_top_eV": {"+2": 2.04, "0": 1.78, "-1": 1.86, "-2": 2.01}, "formation_energy_with_fermi_level_in_mid_gap_eV": 1.0, "growth_for_these_energies": {"favours_the_defect": "most", "chemical_potentials_from_elements_at_0_K_eV": {"Zn": -0.7}, "in_equilibrium_with": ["solid BaAsF from Alexandria"]}, "opposite_growth": {"chemical_potentials_from_elements_at_0_K_eV": {"Zn": 0.0}, "in_equilibrium_with": ["elemental Zn"], "adds_to_formation_energy_eV": 0.71}}, "structure": {"origin_choice": 2, "cell": {"a": 4.234, "c": 9.566}, "sites": [["Ba", "2c", 0.25, 0.25, 0.3366], ["Zn", "2a", 0.75, 0.25, 0], ["As", "2c", 0.25, 0.25, 0.8455], ["F", "2b", 0.75, 0.25, 0.5]], "relaxed_in": "r²SCAN", "starting_structure": "a calculated one from the Materials Project"}, "ground_state": {"method": "r²SCAN", "program": "our DFT code", "energy_above_hull_meV_per_atom": 0, "magnetic_order": "none"}, "notes_on_the_results": {"notes": ["Aligned by the mean electrostatic potential, HSE06's valence-band top lies 0.23 eV below r²SCAN's, and its conduction-band bottom 0.19 eV above r²SCAN's, whose gap is 0.59 eV with the supercell's settings. Unless it is said below, a deep level stays put while those edges move, so its depth changes by that edge's shift.", "The level (−1/−2) is shallow: no deeper state of its hole was found by a search that began in PBEsol, and a hydrogen-like model with a calculated band mass of 0.74 free-electron masses binds it by roughly 0.15 eV. No positive state was found to be stable in the gap (though the crossing (+2/0) lies only 0.13 eV inside the valence band).", "At a charge of −2, its 4 nearest As (at first 2.58 Å away) move about 0.05 Å outwards, and its 4 nearest Zn (at first 2.99 Å away) move about 0.2 Å inwards. At a charge of 0, its 4 nearest As (at first 2.58 Å away) move by up to 0.2 Å outwards and 0.7 Å inwards, and its 4 nearest Zn (at first 2.99 Å away) move by up to 0.5 Å outwards and 0.2 Å inwards, and two As have formed a bond of 2.72 Å.", "At a charge of +2 it or the atoms near it can rearrange, but the best such structure that was found misses being stable by 0.26 eV where it comes nearest: one As atom nearby moves 2.2 Å, into the empty site, and then has 3 As at 2.55 to 2.77 Å and 2 Zn at 2.97 to 3.01 Å.", "The remaining notes are on the crystal's structure and ground state.", "At its size, the gap in r²SCAN is typically 20 to 40% too narrow, by our tests, and can be under half the real one."], "on_the_method": {"known_error": "This sort of defect wasn't checked systematically, but donors' levels deeper than 0.1 eV were 0.4 eV from measured ones on average, and anion vacancies' 0.6 eV; formation energies were 0.5 eV off for Schottky and Frenkel pairs, nearly all in halides, and a like calculation of neutral oxygen vacancies was 0.8 eV off."}}, "run_times": {"this_property": ["Our DFT code, r²SCAN single point (8 atoms, 64 k-points): 8 s on 4 vCPUs (AMD EPYC).", "Our DFT code, HSE06 single point (8 atoms, 147 k-points): 38 s on 16 vCPUs (AMD EPYC).", "Our DFT code, r²SCAN single point with band energies (8 atoms, 147 k-points, bands at 4 k-points): 7 s on 4 vCPUs (AMD EPYC).", "Our DFT code, r²SCAN DFPT Γ-point phonons, permittivity and Born charges with their ground state (8 atoms, 256 k-points, further k-points of its own for the field's response): 78 s on 16 vCPUs (AMD EPYC).", "pydefect, finite-size charge corrections, 17 runs: 2 to 3 s each on 4 vCPUs, summing to 40 s.", "Its runs, timed or not, include those on the perfect crystal, and any on an element, but not those behind its hull of competing phases."]}}